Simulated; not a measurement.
{"formula": "LaPtSi2", "space_group": "Cmcm", "property": "orbital make-up of the electronic states", "method": {"name": "r²SCAN, with Löwdin's projections of the states", "program": "our DFT code", "known_error": "In our tests on 61 crystals, our DFT code and VASP agreed within 0.05 eV on a centre and 1 point on a share nine times in ten, but another choice of orbitals often changes a share by 10 to 60% of itself, and typically moves a centre by 0.1 eV, or by 0.3 for an early metal's d and 0.7 for a metal's p."}, "notes": ["Our DFT code projects the states on free atoms' orbitals, made orthogonal by Löwdin's method, and our own script averages over energy, so counts and shares are approximate.", "A shell's centre is the mean energy of the middle 80% of its filled states, over all its element's atoms, and its marks are the means around their 10% and 90% points. Its count includes its share of the bonds, so a formally empty shell has one too.", "Energies are from the Fermi level, and states are counted down to −12 eV, or −17 for La 5d and Si 3p. A shell may have gaps between its marks, so its centre is a mean and needn't be a level. Weight in a distant band can pull a mark far out, and the centre too.", "Densities of states are of both spins, and are converged to about 5%, except beside narrow peaks and in dips. Those at the Fermi level are averaged over about 0.1 eV, so beside a steep edge they take in its tail.", "The rest of the states lies in shells that aren't named, such as most elements' outer s, or in no orbital, as between the atoms. Most metals' empty p shells aren't projected on, so their neighbours' counts and shares take in part of that weight.", "The d shell of La is wide enough to take in part of the neighbours' states, so its weight in the filled states and at the Fermi level can be too high.", "The f shell of La is empty in the free atom, so its count is mixed in from other states, and its weight in the filled states and at the Fermi level depends much on the projection.", "These states are calculated without spin–orbit coupling, which would split Pt 5d."], "values": {"filled_shells": {"La 5d": {"electrons_per_atom": 2.3, "centre_eV": -2.73, "lower_mark_eV": -8.3, "upper_mark_eV": -0.5}, "La 4f": {"electrons_per_atom": 0.2, "centre_eV": -1.96, "lower_mark_eV": -6.0, "upper_mark_eV": -0.2}, "Pt 5d": {"electrons_per_atom": 8.9, "centre_eV": -4.5, "lower_mark_eV": -6.5, "upper_mark_eV": -2.4}, "Si 3p": {"electrons_per_atom": 2.8, "centre_eV": -3.56, "lower_mark_eV": -7.6, "upper_mark_eV": -0.8}}, "states_at_the_fermi_level_per_eV_per_atom": 0.33, "mean_states_per_eV_per_atom_in_ranges_from_the_fermi_level": {"−1.5 to 0 eV": 0.49, "−0.3 to 0 eV": 0.38, "0 to 0.3 eV": 0.31, "0 to 1.5 eV": 0.31}, "shares_at_the_fermi_level_percent": {"Si 3p": 34, "La 5d": 32, "Pt 5d": 13, "La 4f": 6, "the rest": 15}, "states_at_the_fermi_level_per_eV_per_atom_of_its_element": {"La 5d": 0.43, "La 4f": 0.085, "Pt 5d": 0.17, "Si 3p": 0.23}}, "structure": {"cell": {"a": 4.366, "b": 16.894, "c": 4.271}, "sites": [["La", "4c", 0, 0.1057, 0.25], ["Pt", "4c", 0, 0.3192, 0.25], ["Si", "4c", 0, 0.4637, 0.25], ["Si", "4c", 0, 0.751, 0.25]], "relaxed_in": "r²SCAN", "starting_structure": "a calculated one from the Materials Project"}, "ground_state": {"method": "r²SCAN", "program": "our DFT code", "energy_above_hull_meV_per_atom": 0, "magnetic_order": "none"}, "notes_on_the_results": {"notes": ["Within 1.5 eV of the Fermi level the density of states, per eV and atom and averaged over about 0.1 eV, is highest (0.62) at −1.20 eV. It stays above half of that from −2.48 to +0.13 eV. Within 1.5 eV of the Fermi level it is lowest (0.24) at +0.55 eV."]}, "run_times": {"this_property": ["Our DFT code, r²SCAN single point with density of states (8 atoms, 648 k-points, 3,840-point k-mesh for the density of states): 31 s on 16 vCPUs (Intel Xeon)."]}}